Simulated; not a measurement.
{"formula": "BaPt2S3", "space_group": "P4_12_12", "property": "point defect", "of": {"defect": "V on Pt's site"}, "method": {"name": "HSE06 supercell at one k-point, with the atoms held where r²SCAN left them after a search in PBEsol, and corrected for its size", "program": "VASP 6.6.1, with our DFT code for the band gap and the permittivities, and pydefect 0.10.1 for the correction", "known_error": "Twelve levels of V to Ni in five semiconductors, none an oxide or halide, lay 0.2 eV too near the valence band on average and up to 0.75."}, "notes": ["Charges from +3 to −1 were calculated, in a supercell of 48 atoms whose images lie 9.6 Å apart. There, at one mean-value k-point, away from Γ, VASP relaxed 31 defect structures with PBEsol, and then, with r²SCAN, the best at each charge that the defect held. A relaxation stops, often at its first step in the second functional, once it is predicted to gain under 4 meV more in the first or 8 meV in the second, and that gain is counted. One that runs out of steps may have up to 50 meV left. The size correction (after Kumagai and Oba) uses a static permittivity of 13.5 to 17.0 by axis.", "Only the nearest neighbours are listed, so longer bonds may be left out.", "The remaining notes are on the crystal's structure and ground state.", "The gap in r²SCAN is typically 20 to 30% too narrow, by our tests."], "caution": "Some of these results are doubtful; see the notes after them.", "structure": {"cell": {"a": 6.815, "c": 12.387}, "sites": [["Ba", "4a", 0.1768, 0.1768, 0], ["Pt", "8b", 0.0062, 0.25, 0.3749], ["S", "4a", 0.7444, 0.7444, 0], ["S", "8b", 0.165, 0.256, 0.7461]], "relaxed_in": "r²SCAN", "starting_structure": "a measured one from the Crystallography Open Database"}, "values": {"host_band_gap_eV": 2.07, "stable_charges": [1, 0, -1], "transition_levels": [{"charges": "+1/0", "above_valence_band_eV": 0.46, "below_conduction_band_eV": 1.61}, {"charges": "0/-1", "above_valence_band_eV": 2.05, "below_conduction_band_eV": 0.02}]}, "ground_state": {"method": "r²SCAN", "program": "our DFT code", "energy_above_hull_meV_per_atom": 0, "magnetic_order": "none"}, "notes_on_the_results": {"notes": ["VASP then ran HSE06 on six of the defect's structures and on the perfect cell, with the atoms held. Those are the states that were stable in r²SCAN or might become so, with any other spin that lay lowest in PBEsol but that neither of the two could hold, and the hybrid hasn't tested any other charge. The valence-band top is the perfect cell's highest level, moved by r²SCAN's step from its k-point to the true top, and the gap of 2.1 eV is HSE06's by our DFT code. These values leave out spin–orbit coupling, which narrows the ground state's gap by 0.02 eV.", "As the Fermi level rises through the gap, the defect's charge goes from +1 to 0, then −1. (+1/0) lies 0.46 eV above the valence-band top and 1.61 eV below the conduction-band bottom. (0/−1) lies 2.05 eV above the valence-band top and 0.02 eV below the conduction-band bottom.", "Counting from the valence-band top, the study from r²SCAN's energies, in the same gap, has (+2/+1) at 0.27 eV; (+1/0) at 0.68 eV; (0/−1) at 1.83 eV.", "At a charge of +1, with two unpaired electrons and 86% of the atoms' spin on one V, it has 4 S at 2.21 to 2.45 Å, where Pt had 4 S at 2.30 to 2.35 Å, and lies 0.3 Å off the site. At a charge of 0, with three unpaired electrons and 91% of the atoms' spin on one V, it has 4 S at 2.35 to 2.40 Å, where Pt had 4 S at 2.30 to 2.35 Å. At a charge of −1, with four unpaired electrons and 86% of the atoms' spin on one V, it has 4 S at 2.35 to 2.41 Å, where Pt had 4 S at 2.30 to 2.35 Å.", "At a charge of +3 at least one starting structure didn't settle, or rearranged the whole cell, and is left out. Where V has a partly filled d or f shell, its levels are less sure, since its structures and spins come from semilocal functionals, and a hybrid too can misplace such a shell.", "The level (0/−1) lies so near the conduction-band bottom that the charge −1 may not be stable.", "Another form of this crystal is 4 meV per atom lower, so this one may be unstable to a distortion that this supercell can't hold."]}, "run_times": {"this_property": ["Our DFT code, r²SCAN single point (24 atoms, 16 k-points): 16 s on 4 vCPUs (AMD EPYC).", "Our DFT code, HSE06 single point with band energies (24 atoms, 32 k-points, bands at 3 k-points): 3.0 min on 32 vCPUs (AMD EPYC).", "Our DFT code, r²SCAN single point with band energies (24 atoms, 75 k-points, bands at 4 k-points): 16 s on 16 vCPUs (AMD EPYC).", "Our DFT code, r²SCAN DFPT Γ-point phonons, permittivity and Born charges with their ground state (24 atoms, 36 k-points, further k-points of its own for the field's response): 3.7 min on 16 vCPUs (AMD EPYC).", "pydefect, finite-size charge corrections, 35 runs: 2 to 3 s each on 4 vCPUs, summing to 92 s.", "Its runs, timed or not, include those on the perfect crystal, and the semilocal search for the defect's structures."]}}